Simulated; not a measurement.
{"formula": "Ce4MoO10", "space_group": "R-3m", "property": "Bader charges", "method": {"name": "r²SCAN+U (U = 1 eV on Ce and 2.7 eV on Mo), with Bader's analysis of the density", "program": "our DFT code", "known_error": "In our tests on over 100 crystals, our DFT code's and VASP's mean charges of an element differed by 0.01 e in the median, and by about 0.3 e at most, in perchlorates, where our DFT code's match a calculation with all the electrons."}, "notes": ["Sites are numbered by element in the order of the structure's list, and are given only where an element's atoms differ by 0.05 e or more.", "A Bader charge is not an oxidation state: in a salt it's usually smaller, and in an alloy it also counts how the atoms share the space.", "Our own script averages the atoms' charges, and gives any maximum of the density on a bond between two like atoms of a non-metal or metalloid to those atoms.", "The remaining notes are on the crystal's structure and ground state.", "The gap in r²SCAN+U may be too narrow, but a U on Mo or W can also open a gap in a crystal that is really a metal.", "r²SCAN+U can choose the wrong magnetic order, or give one to a crystal that really has none."], "caution": "The crystal's structure or ground state is in some doubt; see the notes after the results.", "structure": {"cell": {"a": 3.775, "c": 46.394}, "sites": [["Ce", "6c", 0, 0, 0.2013], ["Ce", "6c", 0, 0, 0.3961], ["Mo", "3a", 0, 0, 0], ["O", "6c", 0, 0, 0.0449], ["O", "6c", 0, 0, 0.1495], ["O", "6c", 0, 0, 0.2532], ["O", "6c", 0, 0, 0.3455], ["O", "6c", 0, 0, 0.448]], "relaxed_in": "r²SCAN+U (U = 1 eV on Ce and 2.7 eV on Mo)", "starting_structure": "a calculated one from the Alexandria database"}, "values": {"mean_charges_e": {"Ce": 2.42, "Mo": 2.35, "O": -1.2}, "charges_of_unlike_sites_e": {"O1": -1.22, "O2": -1.21, "O3": -1.22, "O4": -1.16, "O5": -1.21}, "mean_basin_volumes_Å3": {"Ce": 14.7, "Mo": 11.2, "O": 12.1}}, "ground_state": {"method": "r²SCAN+U", "program": "our DFT code", "energy_above_hull_meV_per_atom": 47, "magnetic_order": "ferromagnetic", "kind_of_order_is_decided_in_this_method": false}, "notes_on_the_results": {"notes": ["The remaining notes are on the crystal's structure and ground state.", "The magnetic order is undecided, since the lowest states are too close to rank with confidence.", "A U works against bonds between atoms of Mo or W, and favours moments in their place. In this crystal, atoms of Mo or W have moments, and their polyhedra share edges or faces. Not all such neighbours really bond. But if these do, their moments, their couplings and the gap may be false, and a form with shorter bonds may be more stable. An oxide may also seem much more stable than it is: of 36 with such moments, the U lowered the energy above the hull in 28, and by over 100 meV per atom in 11."]}, "run_times": {"this_property": ["Our DFT code, r²SCAN+U single point with Bader charges (15 atoms, 200 k-points, spin-polarised): 2.6 min on 4 vCPUs (Intel Xeon)."]}}